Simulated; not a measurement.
{"formula": "Ti2Ni", "space_group": "Fd-3m", "property": "shifts of the vibrations at Γ with pressure", "method": {"name": "harmonic modes at Γ, from force constants by displacements in r²SCAN, in cells with 2% less and more volume, with the shape and atoms relaxed, in the same magnetic order", "program": "The DFT code, with our own scripts for the modes and their slopes", "known_error": "In our only test on a metal, Sb, the slope was nearly twice the measured one, while in 14 insulators without moments, half of 62 measured slopes, all under 10 cm⁻¹ per GPa, were met within 0.4."}, "notes": ["A Grüneisen parameter is −d ln ν/d ln V, and a slope is that times the frequency over the bulk modulus, both at zero pressure and 0 K.", "In our tests, two codes' Grüneisen parameters differed by up to 0.15 for lines above 170 cm⁻¹, and mostly by up to 0.4 for those from 90 to 150, and none under 90 was compared. For a line near 90 cm⁻¹ that pressure softens fast, they were −5.9 and −4.4.", "In our tests on 20 non-magnetic metals in r²SCAN, 1.5 times the k-points along each axis changed the highest line's Grüneisen parameter by 3% or less in 18, and by 10 and 14% in the other two.", "The k-points can move a metal's low modes far: in our tests a denser mesh raised one by half in one metal, and made a large imaginary one real in another."], "caution": "Some of these results are doubtful; see the notes after them.", "values": {"highest_mode_slope_cm-1_per_GPa": null, "highest_mode_gruneisen_parameter": null, "least_gruneisen_parameter_of_modes_from_50_cm-1": null, "modes": [{"frequency_cm-1": 51, "symmetry": "T1u", "allowed_in": "infrared", "gruneisen_parameter": 2.9, "slope_cm-1_per_GPa": 1.0, "kinetic_energy_and_motion": "Ni 59%, Ti 41%"}, {"frequency_cm-1": 94, "symmetry": "T1g", "allowed_in": "neither Raman nor infrared", "gruneisen_parameter": -1.8, "slope_cm-1_per_GPa": -1.2, "kinetic_energy_and_motion": "Ti 88%"}, {"frequency_cm-1": 101, "symmetry": "T2u", "allowed_in": "neither Raman nor infrared", "gruneisen_parameter": 2.6, "slope_cm-1_per_GPa": 1.8, "kinetic_energy_and_motion": "Ti 91%"}, {"frequency_cm-1": 106, "symmetry": "T2g", "allowed_in": "Raman", "gruneisen_parameter": null, "slope_cm-1_per_GPa": null, "kinetic_energy_and_motion": "Ni 72%, Ti 28%"}, {"frequency_cm-1": 108, "symmetry": "Eu", "allowed_in": "neither Raman nor infrared", "gruneisen_parameter": -1.4, "slope_cm-1_per_GPa": -1.1, "kinetic_energy_and_motion": "Ti 70%, Ni 30%"}, {"frequency_cm-1": 109, "symmetry": "A2u", "allowed_in": "neither Raman nor infrared", "gruneisen_parameter": null, "slope_cm-1_per_GPa": null, "kinetic_energy_and_motion": "Ni 81%, Ti 19%"}, {"frequency_cm-1": 128, "symmetry": "A1g", "allowed_in": "Raman", "gruneisen_parameter": null, "slope_cm-1_per_GPa": null, "kinetic_energy_and_motion": "Ni 99%"}, {"frequency_cm-1": 139, "symmetry": "T1g", "allowed_in": "neither Raman nor infrared", "gruneisen_parameter": -0.1, "slope_cm-1_per_GPa": -0.1, "kinetic_energy_and_motion": "Ti 89%"}, {"frequency_cm-1": 148, "symmetry": "Eg", "allowed_in": "Raman", "gruneisen_parameter": 0.5, "slope_cm-1_per_GPa": 0.5, "kinetic_energy_and_motion": "Ti 59%, Ni 41%"}, {"frequency_cm-1": 156, "symmetry": "T1u", "allowed_in": "infrared", "gruneisen_parameter": 1.2, "slope_cm-1_per_GPa": 1.3, "kinetic_energy_and_motion": "Ni 57%, Ti 43%"}, {"frequency_cm-1": 161, "symmetry": "T2g", "allowed_in": "Raman", "gruneisen_parameter": 1.0, "slope_cm-1_per_GPa": 1.1, "kinetic_energy_and_motion": "Ti 70%, Ni 30%"}, {"frequency_cm-1": 164, "symmetry": "T2u", "allowed_in": "neither Raman nor infrared", "gruneisen_parameter": 0.8, "slope_cm-1_per_GPa": 0.9, "kinetic_energy_and_motion": "Ni 78%, Ti 22%"}, {"frequency_cm-1": 179, "symmetry": "Eg", "allowed_in": "Raman", "gruneisen_parameter": 1.93, "slope_cm-1_per_GPa": 2.4, "kinetic_energy_and_motion": "Ni 59%, Ti 41%"}, {"frequency_cm-1": 182, "symmetry": "T2g", "allowed_in": "Raman", "gruneisen_parameter": null, "slope_cm-1_per_GPa": null, "kinetic_energy_and_motion": "Ni 94%"}, {"frequency_cm-1": 187, "symmetry": "T1g", "allowed_in": "neither Raman nor infrared", "gruneisen_parameter": 2.52, "slope_cm-1_per_GPa": 3.2, "kinetic_energy_and_motion": "Ni 77%, Ti 23%"}, {"frequency_cm-1": 189, "symmetry": "Eu", "allowed_in": "neither Raman nor infrared", "gruneisen_parameter": 0.86, "slope_cm-1_per_GPa": 1.1, "kinetic_energy_and_motion": "Ni 62%, Ti 38%"}, {"frequency_cm-1": 203, "symmetry": "T1u", "allowed_in": "infrared", "gruneisen_parameter": 1.32, "slope_cm-1_per_GPa": 1.8, "kinetic_energy_and_motion": "Ti 95%"}, {"frequency_cm-1": 222, "symmetry": "T2u", "allowed_in": "neither Raman nor infrared", "gruneisen_parameter": 0.68, "slope_cm-1_per_GPa": 1.0, "kinetic_energy_and_motion": "Ti 97%"}, {"frequency_cm-1": 239, "symmetry": "T1u", "allowed_in": "infrared", "gruneisen_parameter": 1.93, "slope_cm-1_per_GPa": 3.1, "kinetic_energy_and_motion": "Ti 83%, Ni 17%"}, {"frequency_cm-1": 242, "symmetry": "A2u", "allowed_in": "neither Raman nor infrared", "gruneisen_parameter": 2.86, "slope_cm-1_per_GPa": 4.7, "kinetic_energy_and_motion": "Ti 83%, Ni 17%"}, {"frequency_cm-1": 250, "symmetry": "T2g", "allowed_in": "Raman", "gruneisen_parameter": 0.91, "slope_cm-1_per_GPa": 1.5, "kinetic_energy_and_motion": "Ti 99%"}, {"frequency_cm-1": 250, "symmetry": "T1u", "allowed_in": "infrared", "gruneisen_parameter": 2.23, "slope_cm-1_per_GPa": 3.8, "kinetic_energy_and_motion": "Ti 76%, Ni 24%"}, {"frequency_cm-1": 255, "symmetry": "A1g", "allowed_in": "Raman", "gruneisen_parameter": 1.73, "slope_cm-1_per_GPa": 3.0, "kinetic_energy_and_motion": "Ti 99%"}, {"frequency_cm-1": 264, "symmetry": "T2g", "allowed_in": "Raman", "gruneisen_parameter": 1.25, "slope_cm-1_per_GPa": 2.2, "kinetic_energy_and_motion": "Ti 97%"}, {"frequency_cm-1": 265, "symmetry": "T2u", "allowed_in": "neither Raman nor infrared", "gruneisen_parameter": 1.81, "slope_cm-1_per_GPa": 3.3, "kinetic_energy_and_motion": "Ti 89%"}, {"frequency_cm-1": 267, "symmetry": "Eu", "allowed_in": "neither Raman nor infrared", "gruneisen_parameter": 1.51, "slope_cm-1_per_GPa": 2.7, "kinetic_energy_and_motion": "Ti 92%"}, {"frequency_cm-1": 270, "symmetry": "A2u", "allowed_in": "neither Raman nor infrared", "gruneisen_parameter": 1.28, "slope_cm-1_per_GPa": 2.3, "kinetic_energy_and_motion": "Ti 99%"}, {"frequency_cm-1": 283, "symmetry": "T1u", "allowed_in": "infrared", "gruneisen_parameter": null, "slope_cm-1_per_GPa": null, "kinetic_energy_and_motion": "Ti 100%"}], "bulk_modulus_GPa": 147}, "structure": {"origin_choice": 2, "cell": {"a": 11.24}, "sites": [["Ti", "16c", 0, 0, 0], ["Ti", "48f", 0.4385, 0.125, 0.125], ["Ni", "32e", 0.2165, 0.2165, 0.2165]], "relaxed_in": "r²SCAN", "starting_structure": "a measured one from the Crystallography Open Database"}, "ground_state": {"method": "r²SCAN", "program": "dft", "energy_above_hull_meV_per_atom": 0, "magnetic_order": "ferromagnetic", "kind_of_order_is_decided_in_this_method": false}, "notes_on_the_results": {"notes": ["In frozen waves, with the same functional and other k-points, the mode nearest to the one at 128 cm⁻¹ lies at 140, so that frequency is doubtful.", "The moments nearly vanish within this range of volume, which may be part of what moves the lines.", "The lines at 106, 109, 128, 182 and 283 cm⁻¹ move too unevenly on the two sides to have a single slope. Squeezing and stretching give Grüneisen parameters of 0.38 and −1.57 at 106 cm⁻¹; −0.37 and −2.97 at 109 cm⁻¹; 6.59 and 14.96 at 128 cm⁻¹; 1.11 and −0.46 at 182 cm⁻¹; 1.12 and 0.58 at 283 cm⁻¹. Any other figure for such a line is the mean of the two sides', and counts as no value.", "If it's really a metal, free electrons largely hide the infrared lines.", "A separate calculation of its harmonic spectrum, by frozen waves, found no imaginary mode at its own wavevectors.", "The remaining notes are on the crystal's structure and ground state.", "The magnetic order is undecided, since the lowest states are too close to rank with confidence. DFT often gives a metal weak moments that the real one lacks, so this one's may not be real."]}, "run_times": {"this_property": ["r²SCAN relaxation in a fixed cell, 4 runs (24 atoms, 7×7×7 k-mesh, spin-polarised): from 27 s (1 step) to 1.9 min (5 steps) on 16 vCPUs (AMD EPYC), summing to 5.0 min.", "r²SCAN finite-difference Γ-point phonons with their ground state, 3 runs (24 atoms, 7×7×7 k-mesh, spin-polarised): 27 to 39 min each on 16 vCPUs (AMD EPYC), summing to 98 min.", "Together these used 27 vCPU-hours."]}}